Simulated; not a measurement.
{"material": "ZrO2 with Y on 12.5% of the cation sites and compensating vacancies on 3.12% of the O sites, as a (001) film at +2% biaxial strain", "wanted": "its permittivity, stiffness and piezoelectric constants", "series": ["ZrO2 with 2n Y on cation sites and n anion vacancies, in a cell of 32 formula units, as a (001) film at +2% strain: the number n changes", "Fluorite oxides with 4 Y on cation sites and 2 anion vacancies, in a cell of 32 formula units, as a (001) film at +2% strain: the host changes", "ZrO2 with 4 X on cation sites and 2 anion vacancies, in a cell of 32 formula units, as a (001) film at +2% strain: the element X changes", "ZrO2 with 4 Y on cation sites and 2 anion vacancies, in a cell of 32 formula units, as a (001) film: the strain changes"], "method": "Plane-wave PAW DFT in our DFT code, at 0 K, in a neutral periodic cell of 32 formula units, Zr28Y4O62, with a smooth cutoff centred at 570 eV (510 in HSE06). Structures were searched with the learned potential PET-MAD, and relaxed on the forces of r²SCAN+rVV10. The cations are in one fixed quasi-random arrangement. Vacancies and guest anions are on the lowest sites that a search of each stress-free phase found. The search for the tetragonal phase leans against forms in which Hf and Zr lose their eighth bond, so such a form can lie lower. The film is a bulk cell with no surfaces, whose plane is held at this strain from the same composition's stress-free polar phase (positive is tensile). It can stretch and shear out of that plane. The other phases are clamped to that plane, each in the lowest of the orientations that fit it best. One that wasn't found may last in an orientation that fits less well. Values in r²SCAN, PBEsol and LDA are each relaxed again in that functional, on its own lattice. Gaps are between the last filled and the first empty level on four k-points that include Γ, after a search for lower electronic states, and HSE06's are on the r²SCAN+rVV10 structures. Optical permittivities and Born charges are by perturbation theory, on k-points that our DFT code refines. The ions' harmonic response, the stiffness and the Berry phases are by finite differences on the k-point (¼, ¼, ¼).", "definitions": "Permittivities are relative and at fixed strain, stiffnesses are at fixed field, and piezoelectric constants are the proper ones. All are those of one domain, with no part from moving walls, hopping defects or a change of phase. Axes 1, 2 and 3 are x, y and z, which lie along or near each cell's a, b and c. In the polar phase a is the long axis, and c points along the polarisation as counted from the fluorite structure. The tetragonal phase has a cell like the fluorite's, and its fourfold axis is that of its largest shift, which is usually a. d33f is along the normal of the film, with the plane across it clamped. A mean is a third of the trace. Stiffnesses are the slopes of the stress in the strained state, and C13 is that of σ3. The effective polar frequency is that at which one vibration with all the Born charges' strength would give the ions' part of the permittivity. The shifts are means along axis 3, for a field or a strain along it, and linearity is tested only there. Coordinations are Hoppe's effective ones.", "known_errors": ["Mean errors of r²SCAN+rVV10 against measurements at room temperature, with marks that were set beforehand: monoclinic and polar fluorites' static permittivity, 17% on 4 values (mark 25%); bulk yttria-stabilised zirconia's static permittivity, 21% on 4 values (mark 20%) and 44% on 1 change with doping, which misses; doped tetragonal and cubic films' static permittivity, 41% on 6 values (mark 25%), which misses; yttria-stabilised zirconia's optical permittivity, 9% on 1 value (mark 10%).", "For HfO2 and its alloys alone, the sizes were off by these amounts: static permittivity −31 to +145% (8 values).", "For ZrO2 and its alloys alone, the sizes were off by these amounts: static permittivity −11 to +27% (6 values); optical permittivity +9% (1 value).", "Laboratories differ by up to about half on these permittivities. Stiffnesses, piezoelectric constants, strained films and uncompensated vacancies weren't checked against measurements.", "Against denser k-meshes, in one or two doped cells, the semilocal permittivities, stiffnesses and e33 moved by 0.2% at most, and the shears' e by under 2%, but the one k-point splits tetragonal HfO2's two equal principal values by up to 6%.", "In 16 polar cells VASP, along our DFT code's patterns of shifts, differed on average by 2.9% in the ions' part of ε33, 3.7% in e33 and 0.6% in C33.", "In 3 doped hafnias, the standard deviation between two or three quasi-random arrangements was 0 to 2% in the monoclinic phase's mean static permittivity, 1 to 5% in the polar one's, 18 to 39% in the tetragonal one's and 7 to 43% in e33.", "In 5 doped zirconias, the standard deviation between two or three quasi-random arrangements was 0 to 1% in the monoclinic phase's mean static permittivity, 1 to 10% in the polar one's, 2 to 7% in the tetragonal one's and 3 to 32% in e33."], "doubts": ["Some of these results are doubtful; see the notes after them."], "phases": {"polar orthorhombic (Pca2₁)": {"mean_static_permittivity": {"r²SCAN+rVV10": 27.0, "r²SCAN": 28.1, "PBEsol": 28.2, "LDA": 26.3}, "static_permittivity_normal_to_the_film": {"r²SCAN+rVV10": 30.4, "r²SCAN": 31.6, "PBEsol": 30.8, "LDA": 29.2}, "static_permittivity_11_22_33": {"r²SCAN+rVV10": [22.2, 28.3, 30.4], "r²SCAN": [22.8, 30.0, 31.6], "PBEsol": [23.6, 30.3, 30.8], "LDA": [22.0, 27.6, 29.2]}, "mean_optical_permittivity": {"r²SCAN+rVV10": 4.84, "r²SCAN": 4.81, "PBEsol": 5.28, "LDA": 5.27}, "e33_C_per_m2": {"r²SCAN+rVV10": -1.71, "r²SCAN": -1.63, "PBEsol": -1.66, "LDA": -1.77}, "e31_C_per_m2": {"r²SCAN+rVV10": -1.79, "r²SCAN": -2.31, "PBEsol": -1.76, "LDA": -1.02}, "e32_C_per_m2": {"r²SCAN+rVV10": -1.51, "r²SCAN": -1.65, "PBEsol": -1.45, "LDA": -1.23}, "e15_C_per_m2": {"r²SCAN+rVV10": -0.26, "r²SCAN": -0.35, "PBEsol": -0.28, "LDA": -0.14}, "e24_C_per_m2": {"r²SCAN+rVV10": 0.57, "r²SCAN": 0.54, "PBEsol": 0.59, "LDA": 0.64}, "d33f_pm_per_V": {"r²SCAN+rVV10": -5.1, "r²SCAN": -4.92, "PBEsol": -5.11, "LDA": -5.23}, "C11_C22_C33_GPa": {"r²SCAN+rVV10": [268, 332, 336], "r²SCAN": [235, 323, 334], "PBEsol": [262, 319, 324], "LDA": [306, 344, 339]}, "C23_C13_C12_GPa": {"r²SCAN+rVV10": [111, 88, 88], "r²SCAN": [106, 74, 71], "PBEsol": [109, 88, 87], "LDA": [120, 110, 110]}, "C44_C55_C66_GPa": {"r²SCAN+rVV10": [70, 57, 84], "r²SCAN": [68, 48, 79], "PBEsol": [66, 54, 81], "LDA": [70, 65, 90]}, "gap_eV": {"r²SCAN+rVV10": 3.83, "r²SCAN": 3.91, "PBEsol": 3.43, "LDA": 3.38, "HSE06": 4.92}, "lattice_constants_A": {"r²SCAN+rVV10": [5.388, 5.203, 5.089], "r²SCAN": [5.404, 5.215, 5.105], "PBEsol": [5.374, 5.191, 5.074], "LDA": [5.324, 5.157, 5.032]}, "what_explains_them_in_r²SCAN+rVV10": {"angles_deg": [89.5, 90.0, 90.0], "volume_per_cation_site_A3": 35.67, "density_g_per_cm3": 5.676, "by_element": {"Y": {"coordination": 6.8, "bond_A": 2.314, "bader_charge_e": 2.26, "mean_born_charge_e": 3.98, "shift_against_O_pm_per_MV_per_cm": 1.33, "shift_against_O_pm_per_percent_of_strain": -1.62}, "Zr": {"coordination": 6.4, "bond_A": 2.148, "bader_charge_e": 2.68, "mean_born_charge_e": 5.28, "shift_against_O_pm_per_MV_per_cm": 1.16, "shift_against_O_pm_per_percent_of_strain": -1.2}, "O": {"coordination": 3.3, "bond_A": 2.161, "bader_charge_e": -1.36, "mean_born_charge_e": -2.64}}, "mean_stress_in_the_plane_GPa": 7.5, "anions'_mean_polar_shift_A": 0.234, "vacancies'_and_guest_anions'_sites": [{"what": "anion vacancy", "bonded_sites": ["Zr", "Zr", "Zr"], "nearest_dopant_A": 3.4, "nearest_vacancy_A": 7.1}, {"what": "anion vacancy", "bonded_sites": ["Zr", "Zr", "Zr"], "nearest_dopant_A": 4.5, "nearest_vacancy_A": 7.1}], "effective_polar_frequency_per_cm": 275, "ions'_part_of_the_permittivity_33": {"linear": 25.6, "between fields of ±1 MV/cm": 25.7}, "with_the_ions_clamped": {"e33_C_per_m2": 0.5, "C33_GPa": 389}, "ions'_part_of_e33_C_per_m2": {"linear": -2.22, "between strains of ±0.5%": -2.22}}}, "tetragonal (P4₂/nmc)": {"orientation": "It has its fourfold axis in the film's plane.", "mean_static_permittivity": {"r²SCAN+rVV10": 31.1, "r²SCAN": 30.8, "PBEsol": 31.9, "LDA": 32.3}, "static_permittivity_normal_to_the_film": {"r²SCAN+rVV10": 34.8, "r²SCAN": 34.0, "PBEsol": 35.4, "LDA": 36.6}, "static_permittivity's_principal_values": {"r²SCAN+rVV10": [22.1, 34.7, 36.6], "r²SCAN": [22.0, 33.9, 36.6], "PBEsol": [23.2, 34.9, 37.6], "LDA": [23.5, 34.9, 38.7]}, "mean_optical_permittivity": {"r²SCAN+rVV10": 4.82, "r²SCAN": 4.79, "PBEsol": 5.23, "LDA": 5.25}, "gap_eV": {"r²SCAN+rVV10": 4.23, "r²SCAN": 4.25, "PBEsol": 3.74, "LDA": 3.73, "HSE06": 5.36}, "lattice_constants_A": {"r²SCAN+rVV10": [5.388, 5.203, 5.079], "r²SCAN": [5.404, 5.215, 5.098], "PBEsol": [5.374, 5.191, 5.071], "LDA": [5.324, 5.157, 5.019]}, "share_of_Hf_and_Zr_with_eight_bonds_of_those_that_vacancies_allow": {"r²SCAN+rVV10": 0.14, "r²SCAN": 0.1, "PBEsol": 0.1, "LDA": 0.19}, "what_explains_them_in_r²SCAN+rVV10": {"angles_deg": [90.1, 89.8, 90.0], "volume_per_cation_site_A3": 35.6, "density_g_per_cm3": 5.687, "by_element": {"Y": {"coordination": 6.9, "bond_A": 2.329, "bader_charge_e": 2.26, "mean_born_charge_e": 3.92, "shift_against_O_pm_per_MV_per_cm": 1.16}, "Zr": {"coordination": 6.3, "bond_A": 2.146, "bader_charge_e": 2.68, "mean_born_charge_e": 5.27, "shift_against_O_pm_per_MV_per_cm": 1.35}, "O": {"coordination": 3.3, "bond_A": 2.163, "bader_charge_e": -1.36, "mean_born_charge_e": -2.63}}, "mean_stress_in_the_plane_GPa": 7.6, "anions'_mean_tetragonal_shift_along_a_b_c_A": [0.25, 0.06, 0.08], "vacancies'_and_guest_anions'_sites": [{"what": "anion vacancy", "bonded_sites": ["Zr", "Zr", "Zr", "Zr"], "nearest_dopant_A": 4.2, "nearest_vacancy_A": 6.6}, {"what": "anion vacancy", "bonded_sites": ["Zr", "Zr", "Zr", "Zr"], "nearest_dopant_A": 4.3, "nearest_vacancy_A": 6.6}], "effective_polar_frequency_per_cm": 251, "ions'_part_of_the_permittivity_33": {"linear": 30.0, "between fields of ±1 MV/cm": 30.1}}}, "monoclinic (P2₁/c)": {"orientation": "It has its long axis (when stress-free) in the film's plane and its twofold axis in the film's plane.", "mean_static_permittivity": {"r²SCAN+rVV10": 19.4, "r²SCAN": 19.8, "PBEsol": 20.2, "LDA": 19.0}, "static_permittivity_normal_to_the_film": {"r²SCAN+rVV10": 21.5, "r²SCAN": 21.9, "PBEsol": 22.4, "LDA": 21.1}, "static_permittivity's_principal_values": {"r²SCAN+rVV10": [16.9, 19.7, 21.5], "r²SCAN": [17.3, 20.2, 22.0], "PBEsol": [17.7, 20.5, 22.4], "LDA": [16.6, 19.2, 21.1]}, "mean_optical_permittivity": {"r²SCAN+rVV10": 4.69, "r²SCAN": 4.67, "PBEsol": 5.09, "LDA": 5.09}, "gap_eV": {"r²SCAN+rVV10": 3.97, "r²SCAN": 4.01, "PBEsol": 3.52, "LDA": 3.48, "HSE06": 5.06}, "lattice_constants_A": {"r²SCAN+rVV10": [5.388, 5.203, 5.182], "r²SCAN": [5.404, 5.215, 5.198], "PBEsol": [5.374, 5.191, 5.178], "LDA": [5.324, 5.157, 5.139]}, "what_explains_them_in_r²SCAN+rVV10": {"angles_deg": [89.9, 99.1, 90.0], "volume_per_cation_site_A3": 35.87, "density_g_per_cm3": 5.645, "by_element": {"Y": {"coordination": 6.6, "bond_A": 2.276, "bader_charge_e": 2.24, "mean_born_charge_e": 3.94, "shift_against_O_pm_per_MV_per_cm": 0.67}, "Zr": {"coordination": 6.5, "bond_A": 2.136, "bader_charge_e": 2.67, "mean_born_charge_e": 5.22, "shift_against_O_pm_per_MV_per_cm": 0.66}, "O": {"coordination": 3.4, "bond_A": 2.149, "bader_charge_e": -1.35, "mean_born_charge_e": -2.61}}, "mean_stress_in_the_plane_GPa": 0.7, "vacancies'_and_guest_anions'_sites": [{"what": "anion vacancy", "bonded_sites": ["Y", "Zr", "Zr"], "nearest_dopant_A": 2.1, "nearest_vacancy_A": 5.5}, {"what": "anion vacancy", "bonded_sites": ["Zr", "Zr", "Zr"], "nearest_dopant_A": 3.6, "nearest_vacancy_A": 5.5}], "effective_polar_frequency_per_cm": 336, "ions'_part_of_the_permittivity_33": {"linear": 16.7, "between fields of ±1 MV/cm": 16.7}}}}, "r²SCAN+rVV10_structure_of_the_polar_phase": {"cell_A": [[10.777, 0.0, 0.0], [0.0, 10.407, 0.0], [0.006, 0.092, 10.178]], "fractional_positions": {"Y": "0.9911 0.9955 0.9943; 0.7636 0.4913 0.7441; 0.4930 0.4894 0.4955; 0.5125 0.2547 0.2481", "Zr": "0.9811 0.9962 0.4986; 0.9953 0.7661 0.7442; 0.0118 0.7594 0.2468; 0.9866 0.4961 0.0017; 0.9892 0.4970 0.4959; 0.0154 0.2590 0.7497; 0.0166 0.2618 0.2486; 0.7611 0.9980 0.7496; 0.7642 0.9935 0.2479; 0.7357 0.7611 0.0011; 0.7297 0.7591 0.4984; 0.7653 0.4938 0.2471; 0.7390 0.2617 0.0007; 0.7542 0.2604 0.4835; 0.4878 0.9956 0.0012; 0.4695 0.9643 0.4933; 0.5182 0.7564 0.7576; 0.5153 0.7505 0.2457; 0.4815 0.4957 0.0043; 0.5142 0.2610 0.7705; 0.2654 0.9896 0.7509; 0.2649 0.9963 0.2550; 0.2437 0.7687 0.0181; 0.2261 0.7518 0.5073; 0.2760 0.4694 0.7388; 0.2635 0.4935 0.2545; 0.2330 0.2612 0.0081; 0.2353 0.2520 0.4983", "O": "0.8568 0.8607 0.8701; 0.8766 0.8620 0.6204; 0.8563 0.8656 0.3747; 0.8846 0.8558 0.1268; 0.9457 0.5990 0.8285; 0.8256 0.5997 0.5613; 0.9333 0.5968 0.3206; 0.8213 0.5962 0.0702; 0.8730 0.3526 0.8760; 0.8978 0.3610 0.6171; 0.8727 0.3656 0.3695; 0.8880 0.3639 0.1252; 0.9285 0.0944 0.8082; 0.8099 0.0947 0.5744; 0.9267 0.1038 0.3314; 0.8186 0.1031 0.0832; 0.6108 0.8956 0.8766; 0.6237 0.9063 0.6236; 0.6034 0.8779 0.3748; 0.6379 0.8936 0.1257; 0.6758 0.6649 0.8316; 0.5779 0.6604 0.5898; 0.6805 0.6550 0.3246; 0.5686 0.6589 0.0731; 0.6076 0.3963 0.8754; 0.6324 0.3369 0.6201; 0.6343 0.3913 0.3706; 0.6408 0.3962 0.1182; 0.6793 0.1584 0.8225; 0.6743 0.1395 0.3453; 0.5725 0.1573 0.0609; 0.3620 0.8628 0.8816; 0.3755 0.8473 0.6301; 0.3546 0.8503 0.3797; 0.3889 0.8636 0.1306; 0.4115 0.5986 0.8300; 0.3134 0.5917 0.5819; 0.4282 0.5933 0.3143; 0.3180 0.6007 0.0770; 0.3690 0.3530 0.8793; 0.3846 0.3463 0.6339; 0.3560 0.3585 0.3783; 0.3794 0.3695 0.1228; 0.4317 0.0904 0.8231; 0.3305 0.0909 0.5807; 0.4235 0.0809 0.3374; 0.3232 0.1002 0.0839; 0.1219 0.8491 0.8706; 0.1290 0.8951 0.6256; 0.1042 0.8888 0.3769; 0.1437 0.8922 0.1306; 0.0724 0.6517 0.5941; 0.1763 0.6529 0.3351; 0.0754 0.6586 0.0736; 0.1237 0.3982 0.8719; 0.1418 0.3836 0.6216; 0.1136 0.3894 0.3748; 0.1361 0.3987 0.1257; 0.1770 0.1454 0.8349; 0.0700 0.1541 0.5750; 0.1785 0.1539 0.3289; 0.0749 0.1688 0.0811"}}, "notes_on_the_results": {"doubts": ["Of two searches for the stress-free polar phase, before any neutral vacancy was added, the less distorted cell was kept, which lay 15% of the way to another phase or variant. The other, at 28%, was 20 meV per formula unit lower in r²SCAN+rVV10.", "In every method the tetragonal cell has distorted with the cell's own period, and only 10 to 19% of the Hf and Zr that could have eight bonds keep them. That can halve its permittivity."]}, "run_times": ["one phase's search with PET-MAD, and its r²SCAN+rVV10 relaxations in our DFT code, 3 runs (94 atoms): 1,100 to 1,685 s each on 4 vCPUs (AMD EPYC).", "one phase's search with PET-MAD, and its r²SCAN+rVV10 relaxations in our DFT code, 3 runs (94 atoms): 1,841 to 2,904 s each on 8 vCPUs (AMD EPYC).", "one phase's r²SCAN+rVV10 relaxations in our DFT code as a clamped film, with starts and steps from PET-MAD, 3 runs (94 atoms): 203 to 388 s each on 8 vCPUs (AMD EPYC, Intel Xeon).", "r²SCAN+rVV10 relaxations and responses to fields and strains, for 3 phases, in our DFT code (94 atoms): 4,726 s on 16 vCPUs (Intel Xeon).", "the phases relaxed again in r²SCAN, in our DFT code, with steps from PET-MAD (94 atoms): 214 s on 8 vCPUs (AMD EPYC).", "r²SCAN relaxations and responses to fields and strains, for 3 phases, in our DFT code (94 atoms): 1,467 s on 16 vCPUs (AMD EPYC).", "the phases relaxed again in PBEsol, in our DFT code, with steps from PET-MAD (94 atoms): 232 s on 8 vCPUs (Intel Xeon).", "PBEsol relaxations and responses to fields and strains, for 3 phases, in our DFT code (94 atoms): 2,448 s on 16 vCPUs (Intel Xeon).", "the phases relaxed again in LDA, in our DFT code, with steps from PET-MAD (94 atoms): 413 s on 8 vCPUs (Intel Xeon).", "LDA relaxations and responses to fields and strains, for 3 phases, in our DFT code (94 atoms): 3,260 s on 16 vCPUs (Intel Xeon).", "HSE06 single points in our DFT code, with a search for lower electronic states (94 atoms): 24 s on one H100."]}